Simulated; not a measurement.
{"formula": "InAl7N8", "space_group": "Cm", "property": "point defect", "of": {"defect": "Si on Al's site", "site": ["Al", "4b", 0.2497, 0.2528, 0.5039]}, "method": {"name": "HSE06 supercell at one k-point, with the atoms relaxed from where r²SCAN left them after a search in PBEsol, and corrected for its size, with r²SCAN's changes of energy in a larger supercell of 128 atoms", "program": "VASP 6.6.1, with our DFT code for the band gap and the permittivities, and pydefect 0.10.1 for the correction", "known_error": "Twenty donors' levels were 0.13 eV from measured ones on average, but the eight deeper than 0.1 eV were 0.3 off and the worst 1.2; those tests had no larger supercell and no relaxation in the hybrid."}, "notes": ["A DX centre isn't ruled out, since the search has missed that deep state of charge −1 in other such donors. Only the nearest neighbours are listed, so longer bonds may be left out. An element's sites are numbered in the order in which the structure lists them.", "The remaining notes are on the crystal's structure and ground state.", "The gap in r²SCAN is typically 20 to 30% too narrow, by our tests."], "caution": "Some of these results are doubtful; see the notes after them.", "values": {"host_band_gap_eV": 4.55, "stable_charges": [1, 0], "transition_levels": [{"charges": "+1/0", "above_valence_band_eV": 4.5, "below_conduction_band_eV": 0.06, "kind": "shallow donor"}]}, "structure": {"cell": {"a": 10.17, "b": 6.314, "c": 7.463, "beta": 132.77}, "sites": [["In", "2a", 0, 0, 0], ["Al", "2a", 0.0872, 0, 0.6678], ["Al", "2a", 0.5007, 0, 0.0077], ["Al", "2a", 0.5767, 0, 0.6676], ["Al", "4b", 0.2497, 0.2528, 0.5039], ["Al", "4b", 0.3372, 0.2498, 0.1753], ["N", "2a", 0.2086, 0, 0.0022], ["N", "2a", 0.277, 0, 0.6696], ["N", "2a", 0.6919, 0, 0.0059], ["N", "2a", 0.7505, 0, 0.6437], ["N", "4b", 0.0273, 0.2674, 0.1858], ["N", "4b", 0.4389, 0.2528, 0.5055]], "relaxed_in": "r²SCAN", "starting_structure": "an ordered model of a disordered alloy, made by putting other elements into a structure from the Materials Project or the Crystallography Open Database and relaxing it with the learned potential PET-OMat"}, "ground_state": {"method": "r²SCAN", "program": "our DFT code", "energy_above_hull_meV_per_atom": 46, "magnetic_order": "none"}, "notes_on_the_results": {"notes": ["Charges from +1 to −1 were calculated, in a supercell of 64 atoms whose images lie 9.8 Å apart. There, at one mean-value k-point, away from Γ, VASP relaxed 38 defect structures with PBEsol, and then, with r²SCAN, the best at each charge that the defect held. A relaxation stops, often at its first step in the second functional, once it is predicted to gain under 4 meV more in the first or 8 meV in the second, and that gain is counted. One that runs out of steps may have up to 50 meV left. The size correction (after Kumagai and Oba) uses a static permittivity of 8.2 to 9.5 by axis. Each of three sites of Al had its own search through the charges. The numbers here are for the site Al4, on which the defect costs least in r²SCAN, to within 0.05 eV, at a charge of +1. Of the five sites that Al has, only three were calculated.", "VASP then relaxed the perfect cell and three of the defect's structures in HSE06, on the same lattice. The perfect cell's atoms moved by up to 0.01 Å, which gained 0.01 eV, and the defect's structures were given the same moves beforehand. The valence-band top is the perfect cell's highest level, moved by r²SCAN's step from its k-point to the true top. The gap of 4.55 eV is HSE06's by our DFT code on r²SCAN's structure, plus the 0.02 eV by which relaxing widened it at the cell's k-point.", "With r²SCAN, VASP also relaxed the states that are stable or nearly so in a larger supercell, of 128 atoms whose images lie 12.0 Å apart, and corrected them likewise. That changed their energies by +0.01 eV at +1. HSE06 wasn't run in that cell, and its energies at those charges are given the same changes.", "As the Fermi level rises through the gap, the defect's charge goes from +1 to 0. (+1/0) is shallow: no deeper state of its electron was found, and a hydrogen-like model with a calculated band mass of 0.3 free-electron masses binds it by roughly 0.055 eV. No negative state was found to be stable in the gap (though the crossing (+1/−1) lies only 0.47 eV inside the conduction band).", "Counting from the valence-band top, the study from r²SCAN's energies, in HSE06's gap of 4.53 eV on r²SCAN's structure, has (+1/0) shallow, about 0.055 eV from the conduction-band bottom by a hydrogen-like model.", "At a charge of +1, it has 4 N at 1.75 to 1.80 Å, where Al had 4 N at 1.86 to 1.92 Å.", "In HSE06 some of the charge is in a band at a charge of 0, so that state is left out.", "The defect's own relaxation in HSE06 gained 0.00 eV at +1 and 0.01 eV at −1.", "The levels on the other sites are only for information, and are from r²SCAN's energies in the first supercell, counted from HSE06's valence-band top. On Al5 it costs 0.16 eV more in mid-gap, and has (+1/0) shallow, about 0.055 eV from the conduction-band bottom by a hydrogen-like model. On Al1 it costs 0.26 eV more in mid-gap, and has (+1/0) shallow, about 0.055 eV from the conduction-band bottom by a hydrogen-like model.", "These further numbers aren't settled. A state at a charge of 0 isn't counted, since some of the charge is in a band. If it is counted, then by HSE06's own states, at +1, 0 and −1, (+1/0) lies 0.45 eV inside the conduction band. The energy of so spread an electron depends on the cell. At its one k-point, the perfect crystal's lowest empty level lies 0.97 eV above the conduction-band bottom, and the electron gains up to 0.19 eV by exchange with itself.", "A shallow level's depth isn't the hybrid's own, since the model takes its mass and permittivity from the study in r²SCAN. HSE06 often makes so wide a gap too narrow, by a few tenths of an eV or, in the widest, by over 2 eV, so levels may lie further from one edge or both than is given, and one just inside the true gap may be missed."]}, "run_times": {"this_property": ["Our DFT code, r²SCAN single point (16 atoms, 63 k-points): 10 s on 4 vCPUs (AMD EPYC).", "Our DFT code, HSE06 single point (16 atoms, 32 k-points): 27 s on 16 vCPUs (AMD EPYC).", "Our DFT code, r²SCAN single point with band energies (16 atoms, 108 k-points, bands at 4 k-points): 10 s on 4 vCPUs (AMD EPYC).", "Our DFT code, r²SCAN DFPT Γ-point phonons, permittivity and Born charges with their ground state (16 atoms, 63 k-points, 63-point k-mesh for the density and further k-points of its own for the field's response): 34 s on 16 vCPUs (Intel Xeon).", "pydefect, finite-size charge corrections, 51 runs: 2 to 3 s each on 4 vCPUs, summing to 1.9 min.", "Its runs, timed or not, include those on the perfect crystal, and the semilocal search for the defect's structures."]}}